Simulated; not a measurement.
{"material": "amorphous Ga₀.₉Mg₀.₁O₁.₄₅ on Ge", "family": "amorphous insulators on silicon, germanium and other cubic channels", "design": {"channel": "Ge", "host": "Ga", "guest": "Mg", "share": 0.1, "nitrogen": 0}, "what": "one periodic stack of amorphous Ga₀.₉Mg₀.₁O₁.₄₅ and Ge(001), with two interfaces", "formula": "Ga56Mg6Ge88O106", "method": "A stack is periodic, with two abrupt interfaces on Ge(001), and has no native oxide, interlayer, hydrogen or fixed charge. The insulator has just enough extra anions to take the electrons of the faces' cut bonds. The insulator was melted and quenched between the faces by the learned potential PET-MAD, with every mass set to 25 u, under restraints that keep the channel whole, its back bonds free of anions, the anions apart and the film unpolarised. Then r²SCAN relaxed it for up to about eight steps at one k-point, with the channel's inner planes held, and lined up the two sides by the potentials at their atoms. The insulator's edges are medians over 6 cells of the glass alone, which PET-MAD quenched and r²SCAN relaxed. They are from PBE0 with 1/ε∞ of exact exchange, in one snapshot of PET-MAD's zero-point and 300 K vibrations. The channel's edges are HSE06's at r²SCAN's lattice, with the valence edge raised as spin–orbit coupling raises r²SCAN's. The code is our DFT code, but for the channel's lattice and spin–orbit shift and the glass's ε∞, which are VASP's.", "check_against_measurements": {"summary": "This method failed its check, against internal photoemission from one group on 12 channels and photoemission from seven groups on silicon. Between channels, a change in the insulator's conduction edge over the channel's valence edge was 0.68 eV off (root mean square), where 0.5 was allowed and predicting no change gives 0.70. A change of insulator was 0.69 eV off for electrons, against 0.64, and 0.87 for holes, against 0.92. Without silica, both were about twice as far off as predicting no change. Against internal photoemission, the conduction edges of insulators other than silica lay 0.5 eV too low on silicon, on average, and 0.5 eV too high on germanium. Barriers for holes were 0.7 eV too high on average, and Al₂O₃'s and HfO₂'s on silicon 0.9 to 2.3 eV too high. Nine of the alloy channels weren't compared, SiGe among them. The channel's gap, which the barrier for electrons subtracts, is unchecked, as are the density, the permittivity and the bonds.", "properties": {}}, "caveats": ["The potential feels no long-range field, and it sets where the ions near the interface end up, and so the interface's dipole. Melting eight pairs again in r²SCAN moved their mean barriers by up to 0.7 eV, and the standard errors leave that out.", "A stack has a gap if r²SCAN gives it over 0.3 eV at its one k-point. The others are averaged in, and the mean is unsound if they are the majority.", "By our own rule, a cell is partly crystallised if its cations' strongest Bragg peak is over half a perfect crystal's. Glassy ones have 0.15 to 0.4 of it, and some lie between.", "The hybrid's gaps of these glasses can miss those of real films by about 2 eV either way. Silica's is 9.9 eV against a measured 8.9 (Afanas'ev and Stesmans, 2000)."], "this_stack": {"electron_barrier_ev": 0.651, "hole_barrier_ev": 3.558, "r2scan_gap_at_one_k_point_ev": 0.691}, "mean_of_all_stacks": {"electron_barrier_ev": 0.499, "hole_barrier_ev": 3.71, "percent_with_a_gap": 90.0}, "partly_crystallised": false, "strongest_bragg_peak_of_the_cations": 0.189, "mean_atom_of_the_channel_faces": {"bonds_to_insulator_anions": 2.0, "bonds_to_insulator_cations": 0.125, "bonds_along_the_face": 0.0, "share_with_under_four_bonds": 0.0}, "largest_force_left_ev_angstrom": 0.052, "quench_ps": 14.7, "structure_from_learned_potential": {"lattice_angstrom": [[11.361, 0.0, 0.0], [0.0, 11.361, 0.0], [0.0, 0.0, 32.668]], "sites_fractional": [["Ge", 0.9968, 0.9906, 0.4372], ["Ge", 0.2761, 0.2542, 0.4387], ["Ge", 0.0192, 0.5039, 0.4318], ["Ge", 0.2002, 0.7286, 0.4479], ["Ge", 0.5137, 0.0061, 0.4297], ["Ge", 0.7196, 0.2242, 0.4305], ["Ge", 0.5082, 0.5086, 0.4461], ["Ge", 0.7342, 0.7386, 0.4308], ["Ge", 0.1388, 0.3699, 0.3923], ["Ge", 0.3783, 0.1257, 0.3898], ["Ge", 0.1253, 0.871, 0.3936], ["Ge", 0.3662, 0.6278, 0.4024], ["Ge", 0.6118, 0.3789, 0.3934], ["Ge", 0.8808, 0.126, 0.3931], ["Ge", 0.6277, 0.8738, 0.3871], ["Ge", 0.8779, 0.6218, 0.3921], ["Ge", 0.0034, 0.2523, 0.3494], ["Ge", 0.2498, 0.997, 0.3494], ["Ge", 0.9996, 0.7504, 0.3488], ["Ge", 0.2572, 0.5036, 0.3506], ["Ge", 0.4991, 0.252, 0.3472], ["Ge", 0.7554, 0.0031, 0.3478], ["Ge", 0.4916, 0.7452, 0.3507], ["Ge", 0.7485, 0.4974, 0.3498], ["Ge", 0.125, 0.125, 0.3043], ["Ge", 0.375, 0.375, 0.3043], ["Ge", 0.125, 0.625, 0.3043], ["Ge", 0.375, 0.875, 0.3043], ["Ge", 0.625, 0.125, 0.3043], ["Ge", 0.875, 0.375, 0.3043], ["Ge", 0.625, 0.625, 0.3043], ["Ge", 0.875, 0.875, 0.3043], ["Ge", 0.0, 0.0, 0.2608], ["Ge", 0.25, 0.25, 0.2608], ["Ge", 0.0, 0.5, 0.2608], ["Ge", 0.25, 0.75, 0.2608], ["Ge", 0.5, 0.0, 0.2608], ["Ge", 0.75, 0.25, 0.2608], ["Ge", 0.5, 0.5, 0.2608], ["Ge", 0.75, 0.75, 0.2608], ["Ge", 0.125, 0.375, 0.2174], ["Ge", 0.375, 0.125, 0.2174], ["Ge", 0.125, 0.875, 0.2174], ["Ge", 0.375, 0.625, 0.2174], ["Ge", 0.625, 0.375, 0.2174], ["Ge", 0.875, 0.125, 0.2174], ["Ge", 0.625, 0.875, 0.2174], ["Ge", 0.875, 0.625, 0.2174], ["Ge", 0.0, 0.25, 0.1739], ["Ge", 0.25, 0.0, 0.1739], ["Ge", 0.0, 0.75, 0.1739], ["Ge", 0.25, 0.5, 0.1739], ["Ge", 0.5, 0.25, 0.1739], ["Ge", 0.75, 0.0, 0.1739], ["Ge", 0.5, 0.75, 0.1739], ["Ge", 0.75, 0.5, 0.1739], ["Ge", 0.125, 0.125, 0.1304], ["Ge", 0.375, 0.375, 0.1304], ["Ge", 0.125, 0.625, 0.1304], ["Ge", 0.375, 0.875, 0.1304], ["Ge", 0.625, 0.125, 0.1304], ["Ge", 0.875, 0.375, 0.1304], ["Ge", 0.625, 0.625, 0.1304], ["Ge", 0.875, 0.875, 0.1304], ["Ge", 0.9989, 0.0068, 0.0876], ["Ge", 0.2465, 0.2515, 0.0848], ["Ge", 0.9971, 0.5053, 0.0865], ["Ge", 0.2512, 0.7492, 0.0897], ["Ge", 0.5033, 0.0025, 0.0845], ["Ge", 0.7504, 0.2508, 0.0838], ["Ge", 0.505, 0.5002, 0.0885], ["Ge", 0.7463, 0.7525, 0.0847], ["Ge", 0.126, 0.3903, 0.0422], ["Ge", 0.3735, 0.1251, 0.0415], ["Ge", 0.1311, 0.8803, 0.0502], ["Ge", 0.3911, 0.6392, 0.0492], ["Ge", 0.6295, 0.389, 0.0419], ["Ge", 0.8858, 0.1314, 0.0399], ["Ge", 0.6348, 0.8855, 0.0378], ["Ge", 0.8735, 0.6287, 0.0418], ["Ge", 0.9876, 0.2843, 0.9976], ["Ge", 0.2688, 0.9682, 0.0023], ["Ge", 0.9997, 0.7708, 0.0073], ["Ge", 0.2752, 0.5155, 0.0055], ["Ge", 0.4789, 0.2812, 0.0045], ["Ge", 0.7953, 0.9808, 0.9948], ["Ge", 0.49, 0.769, 0.9992], ["Ge", 0.7694, 0.4944, 0.9935], ["Ga", 0.8589, 0.5618, 0.5589], ["O", 0.8823, 0.4788, 0.691], ["Ga", 0.4201, 0.0381, 0.877], ["O", 0.7944, 0.2314, 0.8064], ["O", 0.2991, 0.7301, 0.8083], ["O", 0.8103, 0.0128, 0.8657], ["O", 0.223, 0.1708, 0.6277], ["Mg", 0.6773, 0.0195, 0.5926], ["Ga", 0.8714, 0.2421, 0.5771], ["O", 0.642, 0.8606, 0.6158], ["O", 0.5933, 0.3749, 0.8262], ["Ga", 0.8941, 0.6238, 0.658], ["Ga", 0.9048, 0.9517, 0.6381], ["Ga", 0.8499, 0.5648, 0.8957], ["Ga", 0.1444, 0.6451, 0.7058], ["O", 0.8662, 0.0185, 0.5905], ["O", 0.004, 0.5107, 0.9186], ["Ga", 0.9898, 0.2964, 0.7371], ["Ga", 0.5684, 0.2525, 0.5789], ["Ga", 0.853, 0.5297, 0.7464], ["O", 0.4702, 0.8683, 0.7631], ["O", 0.0638, 0.0269, 0.4839], ["O", 0.7401, 0.5458, 0.9426], ["O", 0.5497, 0.0382, 0.9089], ["Ga", 0.9792, 0.0219, 0.5426], ["O", 0.3006, 0.3115, 0.5636], ["Mg", 0.2306, 0.993, 0.5027], ["Ga", 0.0623, 0.6664, 0.9193], ["Ga", 0.744, 0.339, 0.8448], ["Ga", 0.8283, 0.889, 0.4984], ["O", 0.8713, 0.4383, 0.8549], ["Mg", 0.2944, 0.8613, 0.769], ["Ga", 0.3169, 0.6798, 0.6223], ["Ga", 0.8392, 0.397, 0.496], ["O", 0.3324, 0.9577, 0.6385], ["Ga", 0.4827, 0.2371, 0.8163], ["O", 0.1283, 0.9551, 0.5587], ["O", 0.4351, 0.4518, 0.6565], ["O", 0.7094, 0.642, 0.5636], ["O", 0.7069, 0.626, 0.6567], ["O", 0.8708, 0.794, 0.6548], ["Ga", 0.0165, 0.3936, 0.8217], ["Ga", 0.6979, 0.0771, 0.8993], ["O", 0.8637, 0.3732, 0.9852], ["Mg", 0.8961, 0.9014, 0.9082], ["Ga", 0.1284, 0.1095, 0.7797], ["Ga", 0.0752, 0.9284, 0.8314], ["O", 0.2652, 0.54, 0.5974], ["O", 0.6251, 0.6263, 0.443], ["Ga", 0.4324, 0.6556, 0.8257], ["Ga", 0.1987, 0.9893, 0.9086], ["O", 0.9037, 0.8699, 0.98], ["O", 0.8198, 0.6681, 0.7842], ["O", 0.7184, 0.0094, 0.7777], ["Ga", 0.7171, 0.2745, 0.7545], ["Ga", 0.1322, 0.1427, 0.6729], ["Ga", 0.648, 0.6298, 0.5075], ["O", 0.2484, 0.3799, 0.9045], ["O", 0.3159, 0.2877, 0.8081], ["Ga", 0.0965, 0.5511, 0.6019], ["O", 0.5222, 0.2115, 0.5261], ["Ga", 0.0949, 0.7815, 0.5433], ["Ga", 0.4952, 0.2611, 0.7144], ["Ga", 0.5755, 0.9518, 0.7986], ["O", 0.052, 0.258, 0.9504], ["O", 0.454, 0.654, 0.8805], ["O", 0.5249, 0.6997, 0.9531], ["O", 0.4498, 0.4055, 0.738], ["O", 0.8876, 0.8798, 0.4452], ["O", 0.357, 0.9738, 0.5457], ["O", 0.7014, 0.247, 0.8911], ["Ga", 0.2632, 0.2661, 0.8626], ["Ga", 0.9575, 0.3882, 0.649], ["Ga", 0.5502, 0.7457, 0.7392], ["O", 0.2673, 0.1706, 0.4864], ["Mg", 0.7803, 0.9519, 0.7267], ["O", 0.6732, 0.8209, 0.7141], ["Ga", 0.7794, 0.1871, 0.6754], ["O", 0.6297, 0.8389, 0.8338], ["Ga", 0.3783, 0.2682, 0.5136], ["Ga", 0.5578, 0.5651, 0.655], ["Ga", 0.3643, 0.4602, 0.9292], ["O", 0.3732, 0.3577, 0.4643], ["O", 0.5334, 0.5096, 0.499], ["O", 0.1898, 0.6863, 0.8867], ["O", 0.6247, 0.9846, 0.5356], ["O", 0.0964, 0.7124, 0.9714], ["O", 0.2906, 0.5826, 0.9556], ["O", 0.6254, 0.1056, 0.4531], ["O", 0.8345, 0.0506, 0.508], ["Ga", 0.5538, 0.2893, 0.9098], ["O", 0.0824, 0.3868, 0.6102], ["O", 0.0473, 0.9936, 0.661], ["Ga", 0.2654, 0.9303, 0.5896], ["O", 0.5085, 0.6197, 0.7084], ["O", 0.1976, 0.803, 0.4962], ["Ga", 0.7054, 0.7896, 0.6603], ["O", 0.1796, 0.0171, 0.9629], ["O", 0.0596, 0.9345, 0.8869], ["O", 0.7049, 0.6136, 0.8697], ["O", 0.5704, 0.645, 0.789], ["O", 0.5346, 0.1321, 0.6154], ["O", 0.0534, 0.2843, 0.6857], ["O", 0.9008, 0.5241, 0.6134], ["Ga", 0.3803, 0.4273, 0.5994], ["O", 0.0972, 0.2649, 0.7781], ["O", 0.7872, 0.019, 0.9431], ["O", 0.8578, 0.2649, 0.634], ["O", 0.4039, 0.5062, 0.8071], ["O", 0.7085, 0.4438, 0.7575], ["Ga", 0.0798, 0.3695, 0.9117], ["O", 0.2309, 0.5119, 0.7353], ["O", 0.0652, 0.6178, 0.6551], ["O", 0.5462, 0.228, 0.9612], ["O", 0.0278, 0.6323, 0.5588], ["O", 0.2055, 0.9814, 0.8016], ["O", 0.4315, 0.9409, 0.4689], ["O", 0.2635, 0.1121, 0.8789], ["O", 0.2911, 0.652, 0.6771], ["O", 0.1052, 0.608, 0.4605], ["O", 0.8042, 0.5536, 0.5025], ["O", 0.6516, 0.2632, 0.6966], ["O", 0.2221, 0.7718, 0.5905], ["Ga", 0.9542, 0.7549, 0.7683], ["O", 0.364, 0.8534, 0.9817], ["O", 0.1714, 0.8023, 0.7282], ["Ga", 0.7004, 0.7026, 0.8217], ["O", 0.9156, 0.7188, 0.9012], ["O", 0.1437, 0.5065, 0.8177], ["Ga", 0.5911, 0.7385, 0.5828], ["O", 0.5209, 0.4507, 0.9188], ["O", 0.8709, 0.3863, 0.5509], ["O", 0.0471, 0.7726, 0.8149], ["O", 0.9435, 0.4173, 0.7718], ["O", 0.4817, 0.6675, 0.618], ["O", 0.8529, 0.2095, 0.7276], ["Mg", 0.345, 0.7445, 0.9167], ["Ga", 0.3936, 0.1038, 0.6421], ["O", 0.9379, 0.8926, 0.7394], ["O", 0.7848, 0.0253, 0.6714], ["O", 0.3698, 0.3905, 0.9863], ["O", 0.7197, 0.7775, 0.4845], ["O", 0.5331, 0.4043, 0.5874], ["Ga", 0.5531, 0.4707, 0.7792], ["O", 0.7431, 0.271, 0.4825], ["O", 0.146, 0.0696, 0.7246], ["Ga", 0.1542, 0.2576, 0.5852], ["O", 0.9872, 0.0454, 0.8052], ["Ga", 0.4876, 0.9096, 0.5215], ["O", 0.4819, 0.0644, 0.824], ["Ga", 0.1668, 0.665, 0.8316], ["Ga", 0.6801, 0.1257, 0.512], ["Ga", 0.2706, 0.4377, 0.7851], ["O", 0.5614, 0.2176, 0.7661], ["Ga", 0.3692, 0.5225, 0.704], ["O", 0.9634, 0.3893, 0.4619], ["Ga", 0.5887, 0.6038, 0.911], ["O", 0.9448, 0.851, 0.5349], ["O", 0.9908, 0.6372, 0.7331], ["Ga", 0.0773, 0.922, 0.7114], ["O", 0.7189, 0.1899, 0.567], ["O", 0.5211, 0.7537, 0.533], ["Ga", 0.8279, 0.0719, 0.814], ["O", 0.333, 0.9054, 0.8952], ["O", 0.021, 0.1825, 0.563], ["O", 0.0859, 0.2977, 0.8607], ["O", 0.383, 0.1749, 0.6916], ["O", 0.4402, 0.2457, 0.8733]]}, "structure_after_r2scan": {"lattice_angstrom": [[11.361, 0.0, 0.0], [0.0, 11.361, 0.0], [0.0, 0.0, 32.668]], "sites_fractional": [["Ge", 0.9893, 0.9865, 0.4351], ["Ge", 0.271, 0.2513, 0.4365], ["Ge", 0.0144, 0.5004, 0.429], ["Ge", 0.1954, 0.725, 0.4453], ["Ge", 0.5111, 0.0033, 0.4271], ["Ge", 0.7171, 0.2218, 0.429], ["Ge", 0.5089, 0.508, 0.4423], ["Ge", 0.7333, 0.7379, 0.4281], ["Ge", 0.1355, 0.3683, 0.3907], ["Ge", 0.3756, 0.124, 0.3887], ["Ge", 0.1216, 0.8698, 0.3927], ["Ge", 0.3634, 0.6254, 0.4024], ["Ge", 0.6107, 0.3754, 0.3923], ["Ge", 0.8785, 0.1258, 0.3927], ["Ge", 0.6262, 0.8723, 0.3856], ["Ge", 0.8756, 0.6205, 0.3908], ["Ge", 0.0011, 0.2504, 0.3482], ["Ge", 0.2474, 0.9948, 0.3482], ["Ge", 0.9981, 0.7484, 0.3476], ["Ge", 0.2563, 0.5023, 0.3496], ["Ge", 0.4975, 0.25, 0.3461], ["Ge", 0.7545, 0.0028, 0.3469], ["Ge", 0.4893, 0.743, 0.3498], ["Ge", 0.7469, 0.4957, 0.3486], ["Ge", 0.125, 0.125, 0.3043], ["Ge", 0.375, 0.375, 0.3043], ["Ge", 0.125, 0.625, 0.3043], ["Ge", 0.375, 0.875, 0.3043], ["Ge", 0.625, 0.125, 0.3043], ["Ge", 0.875, 0.375, 0.3043], ["Ge", 0.625, 0.625, 0.3043], ["Ge", 0.875, 0.875, 0.3043], ["Ge", 0.0, 0.0, 0.2608], ["Ge", 0.25, 0.25, 0.2608], ["Ge", 0.0, 0.5, 0.2608], ["Ge", 0.25, 0.75, 0.2608], ["Ge", 0.5, 0.0, 0.2608], ["Ge", 0.75, 0.25, 0.2608], ["Ge", 0.5, 0.5, 0.2608], ["Ge", 0.75, 0.75, 0.2608], ["Ge", 0.125, 0.375, 0.2174], ["Ge", 0.375, 0.125, 0.2174], ["Ge", 0.125, 0.875, 0.2174], ["Ge", 0.375, 0.625, 0.2174], ["Ge", 0.625, 0.375, 0.2174], ["Ge", 0.875, 0.125, 0.2174], ["Ge", 0.625, 0.875, 0.2174], ["Ge", 0.875, 0.625, 0.2174], ["Ge", 0.0, 0.25, 0.1739], ["Ge", 0.25, 0.0, 0.1739], ["Ge", 0.0, 0.75, 0.1739], ["Ge", 0.25, 0.5, 0.1739], ["Ge", 0.5, 0.25, 0.1739], ["Ge", 0.75, 0.0, 0.1739], ["Ge", 0.5, 0.75, 0.1739], ["Ge", 0.75, 0.5, 0.1739], ["Ge", 0.125, 0.125, 0.1304], ["Ge", 0.375, 0.375, 0.1304], ["Ge", 0.125, 0.625, 0.1304], ["Ge", 0.375, 0.875, 0.1304], ["Ge", 0.625, 0.125, 0.1304], ["Ge", 0.875, 0.375, 0.1304], ["Ge", 0.625, 0.625, 0.1304], ["Ge", 0.875, 0.875, 0.1304], ["Ge", 0.9996, 0.0053, 0.0875], ["Ge", 0.2465, 0.2504, 0.0851], ["Ge", 0.997, 0.5038, 0.0865], ["Ge", 0.2505, 0.7492, 0.0897], ["Ge", 0.503, 0.0015, 0.0848], ["Ge", 0.7502, 0.25, 0.084], ["Ge", 0.5048, 0.4997, 0.0883], ["Ge", 0.7465, 0.7505, 0.0848], ["Ge", 0.1232, 0.3861, 0.0417], ["Ge", 0.3709, 0.1211, 0.0414], ["Ge", 0.1288, 0.8769, 0.049], ["Ge", 0.3873, 0.6357, 0.0484], ["Ge", 0.626, 0.3844, 0.041], ["Ge", 0.884, 0.1286, 0.0394], ["Ge", 0.6317, 0.8808, 0.0377], ["Ge", 0.8718, 0.6254, 0.0411], ["Ge", 0.9838, 0.2814, 0.9973], ["Ge", 0.2671, 0.9649, 0.0015], ["Ge", 0.9968, 0.7677, 0.0061], ["Ge", 0.2734, 0.5094, 0.0053], ["Ge", 0.4758, 0.275, 0.0041], ["Ge", 0.7915, 0.9767, 0.9952], ["Ge", 0.4862, 0.7643, 0.9986], ["Ge", 0.7665, 0.4886, 0.9932], ["Ga", 0.8511, 0.557, 0.5573], ["O", 0.8705, 0.4743, 0.6895], ["Ga", 0.4098, 0.0268, 0.8755], ["O", 0.7843, 0.2216, 0.8053], ["O", 0.2897, 0.7184, 0.8062], ["O", 0.7998, 0.0022, 0.8652], ["O", 0.2112, 0.1633, 0.6271], ["Mg", 0.6682, 0.0122, 0.5903], ["Ga", 0.8609, 0.2392, 0.5758], ["O", 0.6315, 0.8535, 0.6137], ["O", 0.5853, 0.3648, 0.8241], ["Ga", 0.8823, 0.6173, 0.6565], ["Ga", 0.8943, 0.9442, 0.6373], ["Ga", 0.8414, 0.5564, 0.8953], ["Ga", 0.1343, 0.6369, 0.7045], ["O", 0.8565, 0.0081, 0.5892], ["O", 0.9974, 0.5038, 0.9162], ["Ga", 0.9788, 0.2859, 0.737], ["Ga", 0.5574, 0.2449, 0.5767], ["Ga", 0.8431, 0.5205, 0.7454], ["O", 0.46, 0.86, 0.7616], ["O", 0.0546, 0.0227, 0.482], ["O", 0.7329, 0.5384, 0.9418], ["O", 0.54, 0.0299, 0.9067], ["Ga", 0.9699, 0.0156, 0.5419], ["O", 0.2887, 0.3031, 0.5623], ["Mg", 0.2194, 0.9889, 0.5011], ["Ga", 0.0541, 0.6597, 0.918], ["Ga", 0.7349, 0.3292, 0.844], ["Ga", 0.8221, 0.8841, 0.4966], ["O", 0.8613, 0.43, 0.8534], ["Mg", 0.2844, 0.8516, 0.7683], ["Ga", 0.3057, 0.6715, 0.6204], ["Ga", 0.8344, 0.3929, 0.4941], ["O", 0.3251, 0.9494, 0.6358], ["Ga", 0.4717, 0.2281, 0.8151], ["O", 0.1207, 0.951, 0.5568], ["O", 0.425, 0.4449, 0.6546], ["O", 0.7018, 0.6365, 0.5614], ["O", 0.6952, 0.6201, 0.6544], ["O", 0.859, 0.7863, 0.6531], ["Ga", 0.0061, 0.3858, 0.8213], ["Ga", 0.6894, 0.0685, 0.8996], ["O", 0.8611, 0.3695, 0.9824], ["Mg", 0.8878, 0.8931, 0.9095], ["Ga", 0.1164, 0.0984, 0.7795], ["Ga", 0.0646, 0.9179, 0.8314], ["O", 0.2532, 0.5316, 0.5958], ["O", 0.6256, 0.6225, 0.4381], ["Ga", 0.4227, 0.6457, 0.8251], ["Ga", 0.1905, 0.9812, 0.908], ["O", 0.8991, 0.8664, 0.9788], ["O", 0.8086, 0.6597, 0.7822], ["O", 0.7078, 0.0006, 0.7769], ["Ga", 0.7059, 0.2655, 0.7538], ["Ga", 0.1208, 0.1352, 0.6725], ["Ga", 0.645, 0.6267, 0.5047], ["O", 0.2412, 0.3728, 0.9033], ["O", 0.3055, 0.2794, 0.8067], ["Ga", 0.0847, 0.5437, 0.601], ["O", 0.5127, 0.2051, 0.5238], ["Ga", 0.0877, 0.7741, 0.5409], ["Ga", 0.4852, 0.2526, 0.7132], ["Ga", 0.5645, 0.9429, 0.7976], ["O", 0.0482, 0.2516, 0.95], ["O", 0.4466, 0.6462, 0.8795], ["O", 0.5171, 0.6956, 0.9516], ["O", 0.4423, 0.3983, 0.7361], ["O", 0.8781, 0.8767, 0.4429], ["O", 0.3487, 0.9672, 0.5429], ["O", 0.691, 0.2375, 0.8895], ["Ga", 0.2549, 0.2579, 0.8619], ["Ga", 0.9459, 0.381, 0.6486], ["Ga", 0.5411, 0.7373, 0.7384], ["O", 0.2597, 0.1646, 0.4836], ["Mg", 0.77, 0.9436, 0.7259], ["O", 0.6625, 0.8135, 0.7126], ["Ga", 0.7685, 0.1794, 0.6741], ["O", 0.6184, 0.8282, 0.8318], ["Ga", 0.3685, 0.2627, 0.5116], ["Ga", 0.5459, 0.56, 0.6534], ["Ga", 0.3573, 0.4506, 0.9291], ["O", 0.3664, 0.3536, 0.4627], ["O", 0.5327, 0.507, 0.4953], ["O", 0.1819, 0.6785, 0.8853], ["O", 0.6166, 0.9801, 0.5331], ["O", 0.0908, 0.7124, 0.9686], ["O", 0.2838, 0.5744, 0.9547], ["O", 0.6238, 0.1021, 0.4505], ["O", 0.8274, 0.045, 0.5069], ["Ga", 0.5439, 0.2809, 0.9087], ["O", 0.0711, 0.3793, 0.6098], ["O", 0.0368, 0.9862, 0.6602], ["Ga", 0.2581, 0.9229, 0.5869], ["O", 0.4959, 0.6149, 0.7064], ["O", 0.1897, 0.7982, 0.494], ["Ga", 0.6935, 0.7836, 0.6586], ["O", 0.178, 0.0132, 0.9618], ["O", 0.0503, 0.927, 0.8867], ["O", 0.6961, 0.6042, 0.8686], ["O", 0.5607, 0.635, 0.7876], ["O", 0.5224, 0.1248, 0.613], ["O", 0.0413, 0.2765, 0.6851], ["O", 0.8902, 0.5177, 0.612], ["Ga", 0.3687, 0.4191, 0.598], ["O", 0.0851, 0.2535, 0.7778], ["O", 0.7772, 0.0116, 0.9431], ["O", 0.8462, 0.2584, 0.6328], ["O", 0.3942, 0.497, 0.8058], ["O", 0.6984, 0.4347, 0.7555], ["Ga", 0.0739, 0.3621, 0.9113], ["O", 0.2218, 0.5028, 0.7341], ["O", 0.0537, 0.6133, 0.6536], ["O", 0.5355, 0.2198, 0.9596], ["O", 0.0189, 0.6253, 0.5572], ["O", 0.194, 0.9703, 0.8009], ["O", 0.4293, 0.9358, 0.4659], ["O", 0.2543, 0.1029, 0.8772], ["O", 0.2792, 0.6412, 0.6749], ["O", 0.0992, 0.6056, 0.4574], ["O", 0.8003, 0.5498, 0.5003], ["O", 0.6404, 0.2544, 0.695], ["O", 0.2147, 0.7643, 0.5874], ["Ga", 0.9446, 0.7453, 0.7674], ["O", 0.3609, 0.8492, 0.9806], ["O", 0.1626, 0.7942, 0.7265], ["Ga", 0.6906, 0.6922, 0.8208], ["O", 0.9067, 0.7109, 0.8997], ["O", 0.1329, 0.4984, 0.8161], ["Ga", 0.5816, 0.7307, 0.5805], ["O", 0.5132, 0.4429, 0.9169], ["O", 0.8642, 0.3818, 0.5491], ["O", 0.0375, 0.7627, 0.8139], ["O", 0.9339, 0.4085, 0.7708], ["O", 0.4705, 0.6593, 0.6153], ["O", 0.8414, 0.2019, 0.7263], ["Mg", 0.3393, 0.7358, 0.9171], ["Ga", 0.3826, 0.0965, 0.6404], ["O", 0.9273, 0.8818, 0.7378], ["O", 0.775, 0.0176, 0.6704], ["O", 0.3655, 0.3839, 0.9854], ["O", 0.7136, 0.773, 0.4822], ["O", 0.5203, 0.3968, 0.5844], ["Ga", 0.5436, 0.4618, 0.7781], ["O", 0.7381, 0.2668, 0.4812], ["O", 0.135, 0.0614, 0.7239], ["Ga", 0.1431, 0.2504, 0.5846], ["O", 0.9754, 0.0329, 0.8043], ["Ga", 0.48, 0.9044, 0.5188], ["O", 0.4697, 0.0551, 0.8222], ["Ga", 0.1577, 0.656, 0.8308], ["Ga", 0.6728, 0.1213, 0.51], ["Ga", 0.2601, 0.4296, 0.7845], ["O", 0.5501, 0.2081, 0.7648], ["Ga", 0.3591, 0.5138, 0.7027], ["O", 0.9557, 0.3858, 0.4588], ["Ga", 0.5809, 0.5962, 0.9107], ["O", 0.9388, 0.8443, 0.5325], ["O", 0.9833, 0.6278, 0.7325], ["Ga", 0.067, 0.9139, 0.7106], ["O", 0.7095, 0.1842, 0.5655], ["O", 0.5147, 0.7488, 0.5304], ["Ga", 0.8167, 0.062, 0.8138], ["O", 0.3226, 0.8948, 0.8933], ["O", 0.0097, 0.1767, 0.5622], ["O", 0.0771, 0.2904, 0.86], ["O", 0.3734, 0.1673, 0.6898], ["O", 0.4309, 0.2392, 0.8716]]}, "definitions": "The barrier for holes is the channel's valence edge less the insulator's, and that for electrons is the insulator's conduction edge less the channel's. By our own rule, the glass's valence edge passes over one filled level for every 20 anions, which in oxides usually puts it 0.2 to 0.7 eV under the highest, and with nitrogen can put it further. Its conduction edge passes over up to as many empty levels that are spread over fewer than ten atoms.", "run_times": ["r²SCAN and HSE06 on the channel's crystal in our DFT code (8 atoms): 44 s on 16 vCPUs (Intel Xeon).", "melt, quench and vibrations of the glass with PET-MAD, 6 runs (125 atoms): 1,055 to 1,255 s each on 4 vCPUs (Intel Xeon).", "r²SCAN relaxation of the glass in our DFT code, 6 runs (125 atoms): 165 to 654 s each on 16 vCPUs (AMD EPYC, Intel Xeon).", "levels of the glass in our DFT code, once with HSE06 and twice with dielectric-dependent PBE0, 6 runs (125 atoms): 412 to 789 s each on 16 vCPUs (AMD EPYC, Intel Xeon).", "melt and quench of the insulator on the channel with PET-MAD, 10 runs (256 atoms): 844 to 1,543 s each on 16 vCPUs (AMD EPYC, Intel Xeon).", "r²SCAN relaxation of the stack in our DFT code, 10 runs (256 atoms): 254 to 946 s each on 16 vCPUs (AMD EPYC, Intel Xeon)."]}